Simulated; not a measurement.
{"formula": "Np2PON", "space_group": "P3m1", "property": "refractive index and optical absorption", "method": {"name": "r²SCAN by independent particles, moved to HSE06's gap, without excitons, local fields, phonons or spin–orbit coupling", "program": "dft", "known_error": "We have no test on magnets, and in our tests on 54 other crystals with direct gaps over 1.2 eV, it missed the refractive index measured below the gap by 3% on average."}, "notes": ["Spin–orbit coupling, which is left out, splits a partly filled f shell, and may change the gap and this spectrum markedly.", "The onsets share the error of HSE06's gap. We have no test on such magnets, and in our tests on four magnetic dioxides of actinides HSE06 missed the measured gap by 0.3 eV on average.", "The remaining notes are on the crystal's structure and ground state.", "A partly filled 5f shell has several states in r²SCAN, and a calculation can end in one that is up to 0.1 eV per atom above the lowest, with another gap and another ranking of the magnetic orders.", "The ground state's moments on neptunium are the spins alone, without the orbital moments that spin–orbit coupling brings. The real moments on neptunium, and their order, may be quite different, or they may vanish.", "r²SCAN puts the filled 5f levels of neptunium too high and the empty ones too low, so the real gap may be much wider than r²SCAN's.", "The ground state's two gaps alone don't show whether spin–orbit coupling has inverted the bands.", "r²SCAN can choose the wrong magnetic order, or give one to a crystal that really has none."], "caution": "Some of these results are doubtful; see the notes after them.", "structure": {"cell": {"a": 3.839, "c": 6.611}, "sites": [["Np", "1a", 0, 0, 0], ["Np", "1b", "1/3", "2/3", 0.446], ["P", "1c", "2/3", "1/3", 0.7191], ["O", "1a", 0, 0, 0.3528], ["N", "1b", "1/3", "2/3", 0.0966]], "relaxed_in": "r²SCAN", "starting_structure": "a guess, made by putting other elements into another crystal's structure, and relaxing or resizing it with learned potentials"}, "values": {"refractive_index_at_long_wavelengths": 3.63, "electronic_permittivity": 13.2, "refractive_index_at_589_nm": 4.13, "refractive_index_at_589_nm_by_polarisation": {"across c": 4.14, "along c": 4.12}, "birefringence_at_long_wavelengths": 0.099, "birefringence_at_589_nm": 0.022, "abbe_number": null, "onset_of_direct_absorption_at_1_per_μm_eV": 1.52, "onset_above_band_gap_eV": 0.21, "onset_of_direct_absorption_at_10_per_μm_eV": 1.81, "direct_absorption_at_589_nm_per_μm": 34, "efficiency_of_an_ideal_solar_cell_0.5_μm_thick_by_direct_absorption_percent": 26.2}, "ground_state": {"method": "r²SCAN", "program": "dft", "energy_above_hull_meV_per_atom": 0, "magnetic_order": "ferromagnetic"}, "notes_on_the_results": {"notes": ["Every transition is moved up by 1.27 eV, which makes the least direct gap 1.52 eV, as in HSE06. The band gap in HSE06 is 1.31 eV, and without phonons nothing is absorbed between the two.", "The transition across r²SCAN's least direct gap, at H, is weak: its Kane energy 2|p|²/m is 0.05 eV, as a mean over polarisations (0.00 across c and 0.16 along c). No transition at that point up to 3.0 eV higher has a mean Kane energy of 1 eV.", "Some polarisation reaches 1 per μm at 1.52 eV, and at 1.64 eV all of them do, a spread of 0.12 eV. By axis, it is first reached at 1.64 eV across c and 1.52 eV along c.", "Up to 9 eV, the mean ε₂, smoothed by 0.1 eV, has peaks of 14 at 2.1 eV, 14 at 3.3 eV and 10 at 4.8 eV.", "Light of 589 nm lies above the direct gap, so the index there is the real part of a complex one, which we haven't tested and which can change fast with the wavelength. The mean index doesn't rise from 656 nm to 486, where it is 5.15 and 3.55, so it has no Abbe number.", "Sunlight (AM1.5G) offers 35.6 mA/cm² above the band gap of 1.31 eV, of which a film 500 nm thick on a mirror, with no reflection at its front, absorbs 28.2 by direct transitions. With only the radiative loss of a perfect absorber with that gap, a film's efficiency would be 26.2%. That is as uncertain as the absorption near the edge.", "The shift exceeds the gap that it corrects, so the strength of the absorption near the edge is uncertain. Where that absorption is strong, the index is uncertain too, even at long wavelengths. In a magnet one shift for all transitions is crude, and those within an ion's own shell, which colour many such crystals, are missing. With Np, spin–orbit coupling could lower the edge by anything from almost nothing to about 1.2 eV, and no value from this spectrum is corrected for that. If p, d or f levels of Np form a band edge, spin–orbit coupling mixes them, which can brighten a weak or forbidden transition, though not one that parity forbids, and can shrink the spread between polarisations. r²SCAN misplaces the f levels of Np, so the transitions from or to them are unreliable."]}, "run_times": {"this_property": ["HSE06 single point, 2 runs (5 atoms, 144 k-points, spin-polarised): 46 to 91 s each on 16 vCPUs (AMD EPYC).", "PBEsol+U single point, 2 runs (5 atoms, 36 k-points, spin-polarised): 10 to 14 s each on 4 vCPUs (Intel Xeon).", "PBEsol+U search for the lowest filling of the orbitals (5 atoms, 36 k-points, spin-polarised, light settings): 80 s on 4 vCPUs (Intel Xeon).", "r²SCAN single point with independent-particle optics, 2 runs (5 atoms, 1,352 k-points, spin-polarised): 3.3 min (1 k-point for the optics, 31 empty bands) and 17 min (42 empty bands, k·p interpolation between the k-points) on 4 vCPUs (Intel Xeon).", "Together these used 2.1 vCPU-hours."]}}